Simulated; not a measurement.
{"material": "W(110) on NaF(001) (rock salt structure)", "family": "metal films on oxides and halides", "design": {"metal": "W(110)", "substrate": "NaF(001)"}, "interface": "W(110) on NaF(001) (rock salt structure)", "metal_structure": "bcc", "model": "A clean film on a clean face, at 0 K. It is strained to a common cell with at least six of its atoms to a layer, and never to a smaller one or a multiple of that, even where the two lattices match, so it usually meets the face at many different sites. The work of adhesion is the work to part them, or twice the metal's surface energy if that is less. The contact angle follows from it by the Young–Dupré equation.", "method": "r²SCAN+rVV10 with PAW at 450 eV, in the DFT code. The learned potential PET-MAD searched for the face's reconstruction and the film's placing, and DFT relaxed the lowest that it found, with the ceramic's lower half held and the film's outer layers rigid. There is no dipole correction. Each material's crystal and surface energy, and an insulator's band edges, were calculated once beforehand, and aren't among this design's timed runs.", "check_against_measurements": {"summary": "The work of adhesion was compared with published wetting, mostly read at second hand (Harding 1970, Ogino 1973, Li 1992, Gladkikh 2015, and others). Nearly all is of liquid drops, whose works were divided by 0.78, the median ratio of the liquids' measured tensions to the calculated surface energies. On 46 pairs, changes were 0.73 J/m² off, against 0.84 for predicting none, but changes of substrate alone were no better than predicting none, and Fe, Co and Ni on silica came out about 1 J/m² too low. So the least change is supported only for a change of metal. A single contact angle, fitted to all pairs, does better, at 0.60. Pairs that reacted in the laboratory were left out, though some are allowed here, such as Ti on MgO. The angle was not scored, and the height and the barrier are unchecked. Three pairs that were found later, on Y₂O₃ and BaTiO₃, were missed by 0.4 to 0.6 J/m², and leave those figures nearly as they are. Only 16 of the listed crystals were compared, so the rest are unchecked, as are films of Sb, Bi and compounds.", "properties": {"work of adhesion": {"bar": "missed, with an error in a change of 0.73 J/m² where at most 0.45 was allowed, and 73% of signs right where 80% were needed", "least_change_taken_as_resolved": "0.8 J/m²"}}, "failed": {"a work of adhesion's change between two substrates": "an error in a change of 0.68 J/m², against a bar of 0.45 and 0.60 for predicting no change"}}, "caution": "Some of these results are doubtful; see the notes after them.", "work_of_adhesion_J_per_m2": 0.45, "work_to_part_J_per_m2": 0.45, "work_to_part_before_sides_relax_J_per_m2": 0.79, "work_to_part_by_PET_MAD_J_per_m2": 0.18, "given_back_as_sides_relax_J_per_m2": {"film": 0.12, "ceramic": 0.21}, "contact_angle_degrees": 152, "metal_surface_energy_J_per_m2": 3.91, "ceramic_surface_energy_mean_of_both_faces_J_per_m2": 0.44, "first_layer_above_highest_ceramic_atom_angstrom": 2.4, "first_layer_to_nearest_ceramic_atom": {"W–F": {"least_angstrom": 2.19, "mean_angstrom": 3.41, "film_atoms": 6, "film_atoms_near_the_least": 1, "near_means_within_angstrom": 0.35}, "W–Na": {"least_angstrom": 3.29, "mean_angstrom": 3.4, "film_atoms": 6, "film_atoms_near_the_least": 5, "near_means_within_angstrom": 0.35}}, "in_the_top_angstrom_of_a_cell_of_the_bare_face": "1 F and 1 Na", "area_angstrom2": 41.8, "film_principal_strains": [0.0224, -0.0361], "angle_as_laid_between_film_shortest_in_plane_bond_and_face_shortest_repeat_degrees": 11.3, "k_mesh": [6, 3, 1], "electron_barrier_with_HSE06_edges_eV": 3.39, "ceramic_HSE06_gap_on_its_mesh_eV": 8.73, "barrier_range_over_the_middle_atoms_eV": 0.6, "barrier_definition": "The bulk's HSE06 conduction edge, lined up on the electrostatic potential at the slab's middle atoms, less the slab's r²SCAN+rVV10 Fermi level. The range is the span of those atoms' line-ups. That span is between single sites of a thin, relaxed slab, and isn't the mean's error. In 173 test designs the innermost atoms alone moved the mean by at most about 0.25 eV.", "bulk_HSE06_and_r2SCAN_edges_seconds_on_16_CPUs": 4, "structure_relaxed_by_PET_MAD": {"cell_angstrom": [[3.232, 3.232, 0.0], [-6.464, 6.464, 0.0], [0.0, 0.0, 27.816]], "elements": ["F", "F", "F", "F", "Na", "Na", "Na", "Na", "F", "F", "F", "F", "Na", "Na", "Na", "Na", "F", "F", "F", "F", "Na", "Na", "Na", "Na", "F", "F", "F", "F", "Na", "Na", "Na", "Na", "W", "W", "W", "W", "W", "W", "W", "W", "W", "W", "W", "W", "W", "W", "W", "W", "W", "W", "W", "W", "W", "W", "W", "W"], "positions_angstrom": [[-1.614, 4.845, 5.5], [-1.614, 8.077, 5.5], [-4.846, 8.077, 5.5], [1.618, 4.845, 5.5], [0.001, 6.46, 5.533], [-3.231, 6.46, 5.533], [-3.231, 9.692, 5.533], [0.001, 3.228, 5.533], [-3.232, 3.232, 7.819], [-3.232, 6.464, 7.819], [0.0, 0.0, 7.819], [-0.0, 3.232, 7.819], [-1.616, 4.848, 7.819], [-4.848, 4.848, 7.819], [1.616, 1.616, 7.819], [-1.616, 1.616, 7.819], [-1.611, 4.856, 10.222], [-4.802, 4.814, 10.183], [1.619, 1.623, 10.113], [-1.652, 1.665, 10.184], [-3.228, 3.239, 10.032], [-3.233, 6.475, 10.126], [0.002, 0.006, 10.091], [0.007, 3.236, 10.13], [-3.212, 3.25, 13.23], [-3.162, 6.422, 12.398], [0.012, 0.016, 12.311], [-0.047, 3.308, 12.406], [-1.604, 4.867, 12.564], [-4.886, 4.914, 12.511], [1.626, 1.63, 12.404], [-1.553, 1.584, 12.513], [2.192, 4.319, 15.697], [2.754, 6.99, 15.62], [0.019, 6.49, 15.352], [0.525, 9.22, 15.621], [-2.147, 8.659, 15.696], [4.87, 4.872, 15.715], [3.252, 3.26, 17.87], [3.781, 5.964, 17.852], [1.089, 5.425, 17.804], [1.637, 8.108, 17.766], [-1.046, 7.56, 17.804], [-0.508, 10.254, 17.853], [2.174, 4.336, 20.081], [2.713, 7.03, 20.081], [0.019, 6.491, 20.081], [0.558, 9.184, 20.081], [-2.135, 8.646, 20.081], [4.867, 4.875, 20.081], [3.251, 3.259, 22.316], [3.79, 5.952, 22.316], [1.097, 5.414, 22.316], [1.635, 8.107, 22.316], [-1.058, 7.568, 22.316], [-0.519, 10.262, 22.316]]}, "structure_relaxed_by_DFT": {"cell_angstrom": [[3.232, 3.232, 0.0], [-6.464, 6.464, 0.0], [0.0, 0.0, 27.816]], "elements": ["F", "F", "F", "F", "Na", "Na", "Na", "Na", "F", "F", "F", "F", "Na", "Na", "Na", "Na", "F", "F", "F", "F", "Na", "Na", "Na", "Na", "F", "F", "F", "F", "Na", "Na", "Na", "Na", "W", "W", "W", "W", "W", "W", "W", "W", "W", "W", "W", "W", "W", "W", "W", "W", "W", "W", "W", "W", "W", "W", "W", "W"], "positions_angstrom": [[-1.614, 4.845, 5.5], [-1.614, 8.077, 5.5], [-4.846, 8.077, 5.5], [1.618, 4.845, 5.5], [0.001, 6.46, 5.533], [-3.231, 6.46, 5.533], [-3.231, 9.692, 5.533], [0.001, 3.228, 5.533], [-3.232, 3.232, 7.819], [-3.232, 6.464, 7.819], [0.0, 0.0, 7.819], [0.0, 3.232, 7.819], [-1.616, 4.848, 7.819], [-4.848, 4.848, 7.819], [1.616, 1.616, 7.819], [-1.616, 1.616, 7.819], [-1.613, 4.852, 10.188], [-4.805, 4.812, 10.141], [1.619, 1.62, 10.087], [-1.653, 1.66, 10.142], [-3.229, 3.236, 10.04], [-3.235, 6.474, 10.115], [0.003, 0.004, 10.081], [0.009, 3.23, 10.115], [-3.222, 3.246, 13.232], [-3.17, 6.416, 12.344], [0.005, 0.007, 12.272], [-0.05, 3.296, 12.346], [-1.609, 4.858, 12.554], [-4.886, 4.9, 12.485], [1.621, 1.622, 12.405], [-1.566, 1.579, 12.485], [2.186, 4.319, 15.691], [2.737, 6.998, 15.63], [0.016, 6.486, 15.42], [0.528, 9.207, 15.63], [-2.151, 8.656, 15.691], [4.866, 4.872, 15.704], [3.249, 3.256, 17.854], [3.782, 5.955, 17.834], [1.086, 5.419, 17.806], [1.633, 8.103, 17.77], [-1.051, 7.556, 17.806], [-0.515, 10.252, 17.834], [2.172, 4.333, 20.071], [2.711, 7.026, 20.071], [0.018, 6.488, 20.071], [0.556, 9.181, 20.071], [-2.137, 8.642, 20.071], [4.866, 4.872, 20.071], [3.25, 3.256, 22.307], [3.788, 5.949, 22.307], [1.095, 5.41, 22.307], [1.634, 8.104, 22.307], [-1.06, 7.565, 22.307], [-0.521, 10.258, 22.307]]}, "notes_on_the_results": {"warnings": ["The ceramic's top, from which the height is taken, is at its highest F, and 0.82 Å above the bare face's. Of the atoms in its outer 1 Å, 1 of 4 F has risen by 0.83 Å, 1 of 4 Na has risen by 0.15 Å and 1 of 4 F has sunk by 0.13 Å. The rest have kept their heights within 0.1 Å."]}, "run_times": ["search of a film's placings with PET-MAD (56 atoms): 46 s on 16 vCPUs (AMD EPYC).", "r²SCAN+rVV10 relaxation of a slab, 5 runs (24 to 56 atoms): 23 to 118 s each on 16 vCPUs (AMD EPYC).", "r²SCAN+rVV10 levels of a slab (56 atoms): 33 s on 16 vCPUs (AMD EPYC)."]}